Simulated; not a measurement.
{"formula": "VCoIr2", "space_group": "P4/mmm", "property": "relaxed structure and formation energy", "method": {"name": "r²SCAN", "program": "dft", "known_error": "On magnetic metals in our tests, it missed measured formation enthalpies by 0.08 eV per atom and volumes by 2% on average. Its competing phases and elements may have used any of our builds. Put on one zero, their energies agreed within 0.13 meV per atom in nine of ten, but about one magnetic run in fifty ended in another state."}, "notes": ["A learned potential took the relaxation's first steps, and DFT finished it. No distortion of lower symmetry was looked for, except any that an order of spins or orbitals brings, so the crystal may be unstable against one.", "The values with spin–orbit coupling rest on a further run, with no atom moved and the spins started along c. All the others leave it out.", "The hull is built from a list of measured and predicted phases of these elements, in the same method. Most of those were relaxed by a learned potential and then loosely by DFT, which in a few left the potential's cell as it was.", "In our tests the cohesive energies of 22 transition metals missed by 0.4 eV per atom on average, and a compound carries its elements' errors in proportion.", "The states at the Fermi level are averaged over about 0.1 eV.", "The formation energy is relative to bcc V, ferromagnetic fcc Co (lower in r²SCAN than its usual form) and fcc Ir.", "Our list of phases has no other structure of this formula, so none was compared.", "r²SCAN puts the magnetic metals Cr, Fe and Co too low in energy beside many of their compounds, so one that has been made can seem unstable, most of all where that element is among its competing phases. In our tests, the formation energies of CoSb, Co₂P, Zr₂Co, HfCo₂, FeGe, FeSi and Cr₃Si lay about 0.1 to 0.2 eV per atom above measured ones, but those of Pt's alloys with Cr or Fe (CrPt₃, FePt, FePt₃ and Fe₃Pt) lay about as far below.", "r²SCAN can give a metal moments that are too large, or that the real one lacks, and can choose the wrong order."], "values": {"formation_energy_eV_per_atom": -0.385, "energy_above_hull_meV_per_atom": 44, "cohesive_energy_eV_per_atom": 6.3, "band_gap_eV": 0.0, "states_at_fermi_level_per_eV_per_atom": 0.58, "unenhanced_sommerfeld_coefficient_mJ_per_K2_per_mol_of_atoms": 1.36, "density_g_per_cm3": 15.84, "volume_Å3_per_atom": 12.95, "magnetic_order": "antiferromagnetic", "kind_of_order_is_decided_in_this_method": true, "net_moment_μB_per_formula_unit": 0.0, "formation_energy_with_spin_orbit_eV_per_atom": -0.388, "band_gap_with_spin_orbit_eV": 0.0, "states_at_fermi_level_with_spin_orbit_per_eV_per_atom": 0.59, "dimensions_of_bonding": 3, "is_polar": false, "nearest_neighbours_Å": {"Co–Ir": 2.62, "V–Ir": 2.62}, "neighbours": {"V": "8 Ir at 2.62 Å and 4 Co at 2.68 Å [cuboctahedron]", "Co": "8 Ir at 2.62 Å and 4 V at 2.68 Å [cuboctahedron]", "Ir": "4 V at 2.62 Å, 4 Co at 2.62 Å and 4 Ir at 2.68 Å [cuboctahedron]"}, "shortest_distances_of_other_pairs_Å": {"V–V": 3.61, "Co–Co": 3.61}, "lowest_mixture_of_other_formulas": [{"formula": "VIr3", "space_group": "P6_3/mmc", "share_of_atoms": 0.5, "formation_energy_eV_per_atom": -0.554, "structure_is_from": "the Materials Project"}, {"formula": "VIr", "space_group": "Cmmm", "share_of_atoms": 0.25, "formation_energy_eV_per_atom": -0.605, "structure_is_from": "the Materials Project"}, {"formula": "Co", "share_of_atoms": 0.25}], "energy_above_that_mixture_meV_per_atom": 44}, "structure": {"cell": {"a": 3.788, "c": 3.61}, "sites": [["V", "1a", 0, 0, 0], ["Co", "1c", 0.5, 0.5, 0], ["Ir", "2e", 0, 0.5, 0.5]], "relaxed_in": "r²SCAN", "before_relaxation": {"source": "a calculated one from the Alexandria database", "space_group": "P4/mmm", "cell": {"a": 3.789, "c": 3.657}, "sites": [["V", "1a", 0, 0, 0], ["Co", "1c", 0.5, 0.5, 0], ["Ir", "2e", 0, 0.5, 0.5]]}}, "notes_on_the_results": {"notes": ["The VIr₃ in the mixture lies 19 meV per atom below a measured form, which is in space group Pm-3m (COD 1538096)."]}, "run_times": {"relaxation_and_ground_state": ["The learned potential PET-OMat, first guess at the structure, which DFT may not use (4 atoms): 7 s on 4 vCPUs (Intel Xeon).", "r²SCAN single point, 10 runs: from 5 s (4 atoms, 864 k-points, light settings) to 29 s (8 atoms, 882 k-points, spin-polarised) on 4 vCPUs (AMD EPYC), summing to 2.5 min.", "r²SCAN relaxation, 2 runs (4 atoms, 686 k-points, 5 steps): 10 s each on 4 vCPUs (AMD EPYC).", "r²SCAN relaxation, 3 runs: from 9 s (4 atoms, 4,050 k-points, 4 steps) to 18 s (8 atoms, 882 k-points, spin-polarised, 4 steps) on 16 vCPUs (AMD EPYC), summing to 37 s.", "r²SCAN single point with band energies (8 atoms, 882 k-points, bands at 213 k-points, spin-polarised): 15 s on 16 vCPUs (AMD EPYC).", "r²SCAN single point with density of states (8 atoms, 250 k-points, 2,000-point k-mesh for the density of states, spin-polarised): 9 s on 16 vCPUs (AMD EPYC).", "r²SCAN+SOC single point with density of states (8 atoms, 250 k-points, 2,000-point k-mesh for the density of states): 36 s on 16 vCPUs (AMD EPYC).", "Together these used 38 vCPU-minutes."]}}